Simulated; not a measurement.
{"formula": "CuRh2O4", "space_group": "I4_1/amd", "property": "Bader charges", "method": {"name": "r²SCAN, with Bader's analysis of the density", "program": "our DFT code", "known_error": "In our tests on over 100 crystals, our DFT code's and VASP's mean charges of an element differed by 0.01 e in the median, and by about 0.3 e at most, in perchlorates, where our DFT code's match a calculation with all the electrons."}, "notes": ["A Bader charge is not an oxidation state: in a salt it's usually smaller, and in an alloy it also counts how the atoms share the space.", "Our own script averages the atoms' charges, and gives any maximum of the density on a bond between two like atoms of a non-metal or metalloid to those atoms.", "Electrons between the atoms, as in an electride, count as an atom's unless the density has a maximum there.", "The remaining notes are on the crystal's structure and ground state.", "A real form can lie above another if it is made at high pressure or temperature. DFT can also misrank two forms, as r²SCAN puts rutile above anatase, and hcp Co above bcc.", "r²SCAN binds monovalent Cu in oxides too weakly against divalent Cu and the metal, by about 0.1 eV for each Cu atom in our test against measurement. So it makes Cu₂O unstable against CuO and Cu, though the real one is stable.", "Without a U, r²SCAN can turn an insulating oxide or halide with moments into a metal.", "r²SCAN can give a metal moments that are too large, or that the real one lacks, and can choose the wrong order."], "caution": "The crystal's structure or ground state is in some doubt; see the notes after the results.", "structure": {"origin_choice": 2, "cell": {"a": 6.155, "c": 8.045}, "sites": [["Cu", "4a", 0, 0.75, 0.125], ["Rh", "8d", 0, 0, 0.5], ["O", "16h", 0, 0.0326, 0.2473]], "relaxed_in": "r²SCAN", "starting_structure": "a measured one from the Crystallography Open Database"}, "values": {"mean_charges_e": {"Cu": 1.08, "Rh": 1.4, "O": -0.97}, "mean_basin_volumes_Å3": {"Cu": 11.8, "Rh": 11.4, "O": 10.4}}, "ground_state": {"method": "r²SCAN", "program": "our DFT code", "energy_above_hull_meV_per_atom": 19, "magnetic_order": "ferromagnetic"}, "notes_on_the_results": {"notes": ["The remaining notes are on the crystal's structure and ground state.", "The crystal lies 19 meV per atom above another structure of this formula, one built by analogy with a form of NaRh₂O₄, in space group Pnma."]}, "run_times": {"this_property": ["Our DFT code, r²SCAN single point with Bader charges (14 atoms, 576 k-points, spin-polarised): 43 s on 16 vCPUs (AMD EPYC)."]}}